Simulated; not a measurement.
{"formula": "FeGa4Al", "space_group": "I4/mcm", "property": "surface energy and work function", "of": {"face": "(1 1 0)", "terminations": ["2 Ga, with Ga at 1.37 Å beneath it as cut", "Ga, with FeAl at 0.85 Å beneath it as cut"]}, "method": {"name": "r²SCAN on a slab", "program": "dft", "known_error": "In our r²SCAN tests on four faces of Fe and Ni, work functions were 0.25 to 1.0 eV too low, and Fe's mean surface energy matched measurement; other magnets' are untested."}, "notes": ["The slab was started in the crystal's magnetic order, and no other was tried at the face.", "The surface stress is rough: in our test on one face of a metal, it went from 0.8 to 1.9 N/m with the mesh and the thickness.", "The moments are sizes, for each element's outermost atoms, however deep those lie. Each is within a sphere whose radius is about 0.4 of its atom's shortest bond, so a change in that bond at the face changes the value by that alone.", "The cut breaks 14.1 Ga–Ga (2.74 to 2.80 Å), 9.4 Fe–Ga (2.59 Å) and 9.4 Ga–Al (2.76 Å) bonds per nm², for the two new faces together.", "The slab's two sides differ, so its energy and stress are their means, and any pair of numbers is in the order of the terminations.", "The slab is bare and stoichiometric. A learned potential (PET-OMat) chose its cut and starting positions, from which r²SCAN relaxed it, with its middle held. A reconstruction may have been missed, and no other thickness was tried.", "The remaining notes are on the crystal's structure and ground state.", "r²SCAN puts the magnetic metals Cr, Fe and Co too low in energy beside many of their compounds, so one that has been made can seem unstable, most of all where that element is among its competing phases.", "r²SCAN can give a metal moments that are too large, or that the real one lacks, and can choose the wrong order."], "values": {"mean_surface_energy_J_per_m2": 0.95, "work_function_eV": [4.5, 4.22], "mean_tensile_surface_stress_averaged_over_directions_N_per_m": 0.4, "outer_atoms_move_out_from_slab_middle_A": [{"Ga": -0.06}, {"Ga": -0.18}], "moment_within_spheres_of_topmost_atoms_μB": [{"Fe": 1.65}, {"Fe": 2.1}], "their_moment_within_spheres_in_the_crystal_μB": [{"Fe": 1.74}, {"Fe": 1.74}]}, "structure": {"cell": {"a": 6.287, "c": 9.59}, "sites": [["Fe", "4a", 0, 0, 0.25], ["Ga", "16l", 0.1541, 0.6541, 0.1446], ["Al", "4c", 0, 0, 0]], "relaxed_in": "r²SCAN", "starting_structure": "a calculated one from the Alexandria database", "slab": {"atoms": 36, "thickness_A": 13.3, "surface_cell": {"a": 6.54, "b": 6.54, "gamma": 94.3}}}, "ground_state": {"method": "r²SCAN", "program": "dft", "energy_above_hull_meV_per_atom": 49, "magnetic_order": "ferromagnetic"}, "run_times": {"this_property": ["The learned potential PET-OMat, first guess at the structure, which DFT may not use (12 atoms): 8 s on 4 vCPUs (Intel Xeon).", "The learned potential PET-OMat, screening and relaxations of candidate slabs, 3 runs (at most 96 atoms): from 92 s (1 face) to 6.4 min (12 faces) on 16 vCPUs (AMD EPYC), summing to 11 min.", "r²SCAN relaxation in a fixed cell, 5 runs (spin-polarised, cell with vacuum): from 75 s (36 atoms, 36 k-points, 5 steps) to 14 min (72 atoms, 18 k-points, 16 steps) on 16 vCPUs (AMD EPYC), summing to 27 min.", "r²SCAN single point, 10 runs (spin-polarised): from 55 s (12 atoms, 1,134 k-points) to 7.0 min (72 atoms, 45 k-points, cell with vacuum) on 16 vCPUs (AMD EPYC), summing to 31 min.", "Together these used 18 vCPU-hours.", "These runs were for 5 cuts of its faces together."]}}